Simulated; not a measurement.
{"formula": "LaNpN3", "space_group": "Imma", "property": "refractive index and optical absorption", "method": {"name": "r²SCAN by independent particles, moved to HSE06's gap, without excitons, local fields, phonons or spin–orbit coupling", "program": "dft", "known_error": "In our test on PbTe, whose gap spin–orbit coupling nearly closes, this method falsely made it a solar cell of 28% efficiency."}, "notes": ["Spin–orbit coupling, which is left out, splits a partly filled f shell, and may change the gap and this spectrum markedly.", "The onsets share the error of HSE06's gap. We have no test on such magnets, and in our tests on four magnetic dioxides of actinides HSE06 missed the measured gap by 0.3 eV on average.", "The remaining notes are on the crystal's structure and ground state.", "A partly filled 5f shell has several states in r²SCAN, and a calculation can end in one that is up to 0.1 eV per atom above the lowest, with another gap and another ranking of the magnetic orders.", "The ground state's moments on neptunium are the spins alone, without the orbital moments that spin–orbit coupling brings. The real moments on neptunium, and their order, may be quite different, or they may vanish.", "r²SCAN puts the filled 5f levels of neptunium too high and the empty ones too low, so the real gap may be much wider than r²SCAN's.", "With spin–orbit coupling a gap in r²SCAN is usually too narrow, so it needn't be nearer the real one than the gap without.", "r²SCAN can choose the wrong magnetic order, or give one to a crystal that really has none."], "caution": "Some of these results are doubtful; see the notes after them.", "structure": {"cell": {"a": 5.905, "b": 8.388, "c": 5.991}, "sites": [["La", "4e", 0, 0.25, 0.4898], ["Np", "4a", 0, 0, 0], ["N", "4e", 0, 0.25, 0.9077], ["N", "8g", 0.25, 0.0516, 0.25]], "relaxed_in": "r²SCAN", "starting_structure": "a calculated one, made by putting other elements into a structure from the Materials Project or the Crystallography Open Database and relaxing it with the learned potential PET-OMat"}, "values": {"refractive_index_at_long_wavelengths": 3.17, "electronic_permittivity": 10.0, "refractive_index_at_589_nm": 3.71, "refractive_index_at_589_nm_by_polarisation": {"along a": 3.67, "along b": 3.69, "along c": 3.77}, "birefringence_at_long_wavelengths": 0.08, "birefringence_at_589_nm": 0.098, "abbe_number": null, "onset_of_direct_absorption_at_1_per_μm_eV": 2.29, "onset_above_band_gap_eV": 0.55, "onset_of_direct_absorption_at_10_per_μm_eV": 2.47, "direct_absorption_at_589_nm_per_μm": 0.36, "efficiency_of_an_ideal_solar_cell_0.5_μm_thick_by_direct_absorption_percent": 14.4}, "ground_state": {"method": "r²SCAN", "program": "dft", "energy_above_hull_meV_per_atom": 8, "magnetic_order": "antiferromagnetic"}, "notes_on_the_results": {"notes": ["Spin–orbit coupling takes much of r²SCAN's gap, so this spectrum, which lacks it, may be far from the real one.", "Every transition is moved up by 0.73 eV, which makes the least direct gap 1.74 eV, as in HSE06. That is also its band gap.", "The transition across r²SCAN's least direct gap, at Γ, is forbidden or nearly so: its Kane energy 2|p|²/m is under 0.01 eV. The first transition at that point whose mean Kane energy is 1 eV or more lies 1.27 eV higher.", "Direct absorption that is under 1 per μm, but can still matter in a thick piece, begins at the least direct gap of 1.74 eV.", "The polarisations' onsets lie close together: their spread, from where one reaches 1 per μm to where all do, is 0.06 eV.", "Up to 9 eV, the mean ε₂, smoothed by 0.1 eV, has peaks of 11 at 3.2 eV and 12 at 4.9 eV.", "Light of 589 nm lies above the direct gap, so the index there is the real part of a complex one, which we haven't tested and which can change fast with the wavelength. The mean index rises by 0.8675 from 656 to 486 nm, for an Abbe number of 3.1, which doesn't count, since the crystal absorbs at or near those wavelengths.", "Sunlight (AM1.5G) offers 21.4 mA/cm² above the band gap of 1.74 eV, of which a film 500 nm thick on a mirror, with no reflection at its front, absorbs 11.0. With only the radiative loss of a perfect absorber with that gap, a film's efficiency would be 14.4%.", "In a magnet one shift for all transitions is crude, and those within an ion's own shell, which colour many such crystals, are missing. With Np, spin–orbit coupling could lower the edge by anything from almost nothing to about 1.2 eV, and no value from this spectrum is corrected for that. If p, d or f levels of Np form a band edge, spin–orbit coupling mixes them, which can brighten a weak or forbidden transition, though not one that parity forbids. r²SCAN misplaces the f levels of La and Np, so the transitions from or to them are unreliable.", "The remaining notes are on the crystal's structure and ground state.", "The crystal lies 8 meV per atom above another structure of this formula, one built by analogy with a form of LaUN₃, in space group Pnma."]}, "run_times": {"this_property": ["HSE06 single point with band energies, 2 runs (10 atoms, 48 k-points, spin-polarised): 2.0 min (bands at 3 k-points) and 3.0 min (bands at 4 k-points) on 16 vCPUs (Intel Xeon).", "PBEsol+U single point, 2 runs (10 atoms, 16 k-points, spin-polarised): 25 to 30 s each on 4 vCPUs (Intel Xeon).", "PBEsol+U search for the lowest filling of the orbitals (10 atoms, 16 k-points, spin-polarised, light settings): 31 s on 4 vCPUs (Intel Xeon).", "r²SCAN single point with independent-particle optics, 2 runs (10 atoms, 300 k-points, spin-polarised): 38 s (1 k-point for the optics, 62 empty bands) and 7.5 min (80 empty bands, k·p interpolation between the k-points) on 16 vCPUs (Intel Xeon).", "Together these used 3.6 vCPU-hours."]}}